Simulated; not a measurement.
{"formula": "C12H8O14Sr2", "space_group": "P-1", "property": "refractive index and optical absorption", "method": {"name": "r²SCAN+rVV10 by independent particles, moved to HSE06's gap, without excitons, local fields, phonons or spin–orbit coupling", "program": "dft", "known_error": "In our tests on 54 crystals with direct gaps over 1.2 eV, it missed the refractive index measured below the gap by 3% on average, while Abbe numbers were about a quarter too high, and absorption near the edge was often only half the measured."}, "notes": ["Local fields, which are strong in a molecule or a molecular ion, would lower the index most along its bonds, and can halve the birefringence, though they hardly changed a carbonate's.", "The onsets share the error of HSE06's gap. In our tests on 150 semiconductors to which it gave 1 to 4 eV, HSE06 missed the measured gap by 0.3 eV on average, and was up to about 1 eV too narrow in ionic ones.", "Coordinates of k are in the reciprocal axes of the conventional cell.", "The remaining notes are on the crystal's structure and ground state.", "The gap in r²SCAN+rVV10 is typically 20 to 30% too narrow, by our tests."], "values": {"refractive_index_at_long_wavelengths": 1.69, "electronic_permittivity": 2.87, "refractive_index_at_589_nm": 1.73, "refractive_index_at_589_nm_by_polarisation": {"at 14° from a": 1.59, "at 29° from b": 1.77, "at 47° from c": 1.82}, "birefringence_at_long_wavelengths": 0.206, "birefringence_at_589_nm": 0.233, "abbe_number": 25, "onset_of_direct_absorption_at_1_per_μm_eV": 3.92, "onset_above_band_gap_eV": 0.03, "onset_of_direct_absorption_at_10_per_μm_eV": 4.05, "direct_absorption_at_589_nm_per_μm": 0, "efficiency_of_an_ideal_solar_cell_0.5_μm_thick_by_direct_absorption_percent": 0.1}, "structure": {"cell": {"a": 7.002, "b": 7.718, "c": 7.965, "alpha": 99.12, "beta": 107.92, "gamma": 103.03}, "sites": [["Sr", "2i", 0.1628, 0.3507, 0.3682], ["H", "2i", 0.1208, 0.9075, 0.3912], ["H", "2i", 0.158, 0.6646, 0.1381], ["H", "2i", 0.385, 0.6879, 0.2752], ["H", "2i", 0.4414, 0.2899, 0.9362], ["C", "2i", 0.027, 0.9333, 0.0616], ["C", "2i", 0.291, 0.0291, 0.6392], ["C", "2i", 0.3515, 0.6638, 0.7122], ["C", "2i", 0.3948, 0.0065, 0.8232], ["C", "2i", 0.4246, 0.8401, 0.857], ["C", "2i", 0.4693, 0.1636, 0.9659], ["O", "2i", 0.0195, 0.7768, 0.9857], ["O", "2i", 0.0745, -0.0023, 0.2303], ["O", "2i", 0.1715, 0.5582, 0.6776], ["O", "2i", 0.1631, 0.8791, 0.5174], ["O", "2i", 0.2401, 0.6125, 0.2293], ["O", "2i", 0.3261, 0.1811, 0.6063], ["O", "2i", 0.4767, 0.629, 0.638]], "relaxed_in": "r²SCAN+rVV10", "starting_structure": "a measured one from the Crystallography Open Database"}, "ground_state": {"method": "r²SCAN+rVV10", "program": "dft", "energy_above_hull_meV_per_atom": 104, "magnetic_order": "none"}, "notes_on_the_results": {"notes": ["Every transition is moved up by 1.00 eV, which makes the least direct gap 3.92 eV, as in HSE06. The band gap in HSE06 is 3.89 eV, and without phonons nothing is absorbed between the two.", "The transition across r²SCAN+rVV10's least direct gap, at the zone-boundary point k = (0, 0, 0.5), is weak: its Kane energy 2|p|²/m is 0.41 eV, as a mean over polarisations. The first transition at that point whose mean Kane energy is 1 eV or more lies 2.57 eV higher.", "Some polarisation reaches 1 per μm at 3.92 eV, and at 4.88 eV all of them do, a spread of 0.96 eV. The first polarisation lies at 12° from b and the last at 28° from a, 87° apart. In between, the strongest absorption falls back to 0.00 per μm, at 4.45 eV.", "Up to 11 eV, the mean ε₂, smoothed, has 8 peaks, of which the lowest in energy and the most prominent are 1.1 at 4.1 eV, 2.0 at 5.0 eV, 2.0 at 5.7 eV and 2.2 at 6.5 eV."]}, "run_times": {"this_property": ["HSE06 single point with band energies (36 atoms, 36 k-points, bands at 6 k-points): 49 s on 32 vCPUs (AMD EPYC).", "r²SCAN+rVV10 single point with independent-particle optics, 2 runs (36 atoms, 48 k-points): 23 s (1 k-point for the optics, 62 empty bands) and 3.5 min (102 empty bands) on 16 vCPUs (AMD EPYC).", "Together these used 88 vCPU-minutes."]}}